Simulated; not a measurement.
{"material": "K on GaP(110)", "family": "semiconductors under one contact", "design": {"semiconductor": "GaP", "face": "(110)", "contact": "K"}, "name": "K on GaP(110)", "semiconductor": "GaP", "semiconductor_face": "(110)", "contact": "K", "contact_structure": "bcc", "contact_space_group": "Im-3m", "spin": "none, so any magnetic order is left out", "terminating_element": null, "segregated_element": null, "method": "Periodic cells of alternating semiconductor and contact, each with two interfaces and its own orientation of the contact, which takes the strain. The learned potential PET-MAD chose each cell's endings and arrangement. Our DFT code then relaxed all but the semiconductor's middle in r²SCAN (PAW, 480 eV). A barrier joins r²SCAN's Fermi level to the bulk's HSE06 band edges through the electrostatic potential in that middle, with spin–orbit coupling in the valence edge. It and the interface energy are means of the cell's two interfaces. The interface energy is against the bulk semiconductor and the strained contact, whose strain energy is the learned potential's, at the chemical potentials given, which are in the middle of any range that is left free, and against the pure element for any added atoms. That with no reservoir has each cell at the potentials that favour it least, of those that the two crystals allow. A relaxation has settled once its forces are under 0.12 eV/Å and the next step promises under 0.03 eV, or once they are under 0.35 eV/Å and two steps have gained under 0.03 eV.", "check_against_measurements": {"summary": "The calculated electron barriers were compared with 84 published values, for cleanly laid metals and a few silicides on 16 semiconductors, and their difference between two semiconductors under one contact was 0.42 eV off (root mean square), or 0.38 eV without two partly finished cases. Diamond, SiC, GaN and ZnO were then set aside, as their barriers had been 0.6 to 1.2 eV off in separate checks of changing the contact, and on the other eleven it was 0.30 eV off, against 0.58 eV for predicting none, with barriers that were 0.16 eV too low on average, and nearly 0.4 eV on ZnS, ZnTe and CdTe. The difference between two contacts on one III–V crystal was worse than predicting none, and so was that between two nitrides or other such compounds on Si or Ge. On Ge, counting a later comparison, six of the seven contacts that were calculated under 0.35 eV measure 0.49 to 0.60. The ordered alloys, InAs, GaSb, AlSb, AlP, BP, BAs, BeTe, CdSe, the polar faces of CdS, compound contacts on any of these but Si and Ge, hole barriers, interface energies and the effect of changing the face are unchecked.", "properties": {"electron barrier": {"bar": "missed, with an error in a change of 0.42 eV, against a bar of 0.40 and 1.50 for predicting no change, once two partly finished cases are counted", "least_change_taken_as_resolved": "0.45 eV"}}, "failed": {"a barrier's change between two contacts on one III–V crystal": "an error in a change of 0.22 eV, against a bar of 0.40 and 0.17 for predicting no change", "a barrier's change between two nitrides or other such compounds on Si or Ge": "an error in a change of 0.36 eV, against a bar of 0.40 and 0.26 for predicting no change"}}, "notes": ["every interface is clean and at 0 K; the search lets the outer 3 to 4 Å of each crystal mix, which for a reactive metal can take up most or all of the contact, as that may be only 11 Å thick", "the search is short and can miss the lowest arrangement, and the barriers have no image lowering or band bending", "the k-mesh is shifted to leave out the zone's centre, so states at a band's very edge aren't sampled; a negative barrier means that the Fermi level lies in the band, and its size is rough", "VASP supplied the band edges' small steps from the k-mesh to the true extrema, and the spin–orbit shift"], "caution": "Some of these results are doubtful; see the notes after them.", "electron_barrier_eV": 1.26, "hole_barrier_eV": 0.98, "hse06_band_gap_eV": 2.23, "interface_energy_J_per_m2": 0.04, "interface_energy_with_no_reservoir_J_per_m2": 0.24, "values_are": "means over the cells", "cells_without_a_result": 0, "barrier_standard_error_eV": 0.28, "barrier_standard_error_is": "from these cells' scatter", "chemical_potentials_against_the_elements_eV": {"Ga": -0.53, "P": -0.53, "K": 0.0}, "cells": [{"contact_face": "(110)", "contact_strains_percent": [2.0, 2.0], "area_angstrom2": 42.0, "formula": "Ga23K9P26", "electron_barrier_eV": 1.53, "hole_barrier_eV": 0.7, "interface_energy_J_per_m2": 0.02, "rough_electron_barriers_at_the_semiconductors_upper_and_lower_faces_from_the_field_in_its_middle_eV": [1.03, 2.04], "k_mesh": [6, 4, 1], "largest_force_eV_per_angstrom": 0.043, "relaxation_settled": true, "thickest_mixed_layer_angstrom": 2.9, "contact_atoms": 9, "contact_atoms_over_3.6_angstrom_from_the_semiconductors": 0, "structure_from_the_learned_potential": {"lattice_angstrom": [[0.0, 5.45, 0.0], [-7.707, 0.0, 0.0], [2.319, 0.237, 32.324]], "species": ["P", "P", "K", "K", "K", "Ga", "P", "P", "Ga", "Ga", "Ga", "Ga", "P", "P", "Ga", "P", "Ga", "P", "Ga", "P", "Ga", "P", "Ga", "P", "Ga", "P", "Ga", "P", "Ga", "P", "Ga", "P", "Ga", "P", "Ga", "P", "Ga", "P", "Ga", "P", "Ga", "P", "P", "P", "Ga", "Ga", "Ga", "Ga", "P", "P", "K", "P", "K", "P", "K", "K", "K", "K"], "cartesian_positions_angstrom": [[-7.552, 4.008, -14.4], [-1.898, 4.037, -13.468], [-3.655, 1.39, -12.454], [-0.137, 1.305, -12.558], [-5.903, 3.918, -11.493], [-1.896, 4.052, -11.008], [-5.771, 1.228, -9.848], [-1.921, 1.698, -9.696], [-3.656, 5.441, -9.623], [-0.198, 5.463, -9.605], [-5.772, 2.658, -7.863], [-1.92, 2.78, -7.635], [-3.857, 4.105, -7.689], [-7.689, 4.108, -7.684], [-3.88, 0.007, -5.773], [-5.776, 1.4, -5.82], [0.034, 0.009, -5.769], [-1.924, 1.342, -5.772], [-1.927, 2.725, -3.854], [-3.854, 4.088, -3.854], [-5.781, 2.725, -3.854], [0.0, 4.088, -3.854], [0.0, 0.0, -1.927], [-1.927, 1.362, -1.927], [-3.854, 0.0, -1.927], [-5.781, 1.362, -1.927], [-5.781, 2.725, 0.0], [0.0, 4.088, 0.0], [-1.927, 2.725, 0.0], [-3.854, 4.088, 0.0], [-3.854, 0.0, 1.927], [-5.781, 1.362, 1.927], [0.0, 0.0, 1.927], [-1.927, 1.362, 1.927], [-1.927, 2.725, 3.854], [-3.854, 4.088, 3.854], [-5.781, 2.725, 3.854], [0.0, 4.088, 3.854], [-0.002, -0.018, 5.809], [-1.915, 1.369, 5.789], [-3.855, 0.021, 5.732], [-5.797, 1.368, 5.786], [-3.858, 4.021, 7.626], [-0.007, 4.144, 7.814], [-5.859, 2.715, 7.736], [-1.857, 2.714, 7.743], [-3.876, 0.458, 8.95], [-0.048, 5.436, 9.856], [-5.782, 1.43, 9.73], [-1.97, 1.433, 9.754], [-3.85, 3.745, 11.037], [-7.426, 4.187, 11.93], [-6.468, 1.496, 12.73], [-0.794, 4.475, 13.866], [-1.959, 1.698, 12.9], [-5.414, 4.31, 14.732], [-2.236, 4.309, 16.71], [-6.944, 1.536, 16.721]]}, "structure_relaxed_in_r2scan": {"lattice_angstrom": [[0.0, 5.45, 0.0], [-7.707, 0.0, 0.0], [2.318, 0.239, 32.332]], "species": ["P", "P", "K", "K", "K", "Ga", "P", "P", "Ga", "Ga", "Ga", "Ga", "P", "P", "Ga", "P", "Ga", "P", "Ga", "P", "Ga", "P", "Ga", "P", "Ga", "P", "Ga", "P", "Ga", "P", "Ga", "P", "Ga", "P", "Ga", "P", "Ga", "P", "Ga", "P", "Ga", "P", "P", "P", "Ga", "Ga", "Ga", "Ga", "P", "P", "K", "P", "K", "P", "K", "K", "K", "K"], "cartesian_positions_angstrom": [[-7.551, 4.009, -14.434], [-1.918, 4.013, -13.505], [-3.666, 1.387, -12.444], [-0.138, 1.311, -12.547], [-5.894, 3.921, -11.494], [-1.886, 4.058, -11.024], [-5.78, 1.218, -9.858], [-1.927, 1.701, -9.702], [-3.65, 5.448, -9.61], [-0.214, 5.475, -9.584], [-5.775, 2.653, -7.867], [-1.924, 2.784, -7.636], [-3.864, 4.1, -7.683], [-7.688, 4.101, -7.676], [-3.884, 0.012, -5.776], [-5.778, 1.404, -5.818], [0.035, 0.012, -5.773], [-1.924, 1.341, -5.771], [-1.927, 2.725, -3.854], [-3.854, 4.088, -3.854], [-5.781, 2.725, -3.854], [0.0, 4.088, -3.854], [0.0, 0.0, -1.927], [-1.927, 1.362, -1.927], [-3.854, 0.0, -1.927], [-5.781, 1.362, -1.927], [-5.781, 2.725, 0.0], [0.0, 4.088, 0.0], [-1.927, 2.725, 0.0], [-3.854, 4.088, 0.0], [-3.854, 0.0, 1.927], [-5.781, 1.362, 1.927], [0.0, 0.0, 1.927], [-1.927, 1.362, 1.927], [-1.927, 2.725, 3.854], [-3.854, 4.088, 3.854], [-5.781, 2.725, 3.854], [0.0, 4.088, 3.854], [-0.002, -0.019, 5.807], [-1.914, 1.37, 5.797], [-3.855, 0.023, 5.732], [-5.796, 1.372, 5.796], [-3.852, 4.027, 7.636], [-0.004, 4.142, 7.813], [-5.85, 2.723, 7.744], [-1.856, 2.715, 7.746], [-3.864, 0.462, 8.956], [-0.036, 5.438, 9.847], [-5.777, 1.427, 9.728], [-1.955, 1.438, 9.752], [-3.872, 3.739, 11.022], [-7.456, 4.168, 11.916], [-6.46, 1.488, 12.738], [-0.79, 4.505, 13.869], [-1.942, 1.726, 12.895], [-5.429, 4.302, 14.738], [-2.253, 4.324, 16.687], [-6.923, 1.517, 16.797]]}}, {"contact_face": "(100)", "contact_strains_percent": [2.0, -3.8], "area_angstrom2": 84.0, "formula": "Ga56K18P58", "electron_barrier_eV": 0.98, "hole_barrier_eV": 1.25, "interface_energy_J_per_m2": 0.07, "rough_electron_barriers_at_the_semiconductors_upper_and_lower_faces_from_the_field_in_its_middle_eV": [0.92, 1.05], "k_mesh": [4, 4, 1], "largest_force_eV_per_angstrom": 0.092, "relaxation_settled": true, "thickest_mixed_layer_angstrom": 2.9, "contact_atoms": 18, "contact_atoms_over_3.6_angstrom_from_the_semiconductors": 2, "structure_from_the_learned_potential": {"lattice_angstrom": [[-7.707, 0.0, 0.0], [-3.854, -10.9, 0.0], [1.489, -1.252, 39.215]], "species": ["K", "K", "K", "K", "K", "P", "P", "K", "K", "P", "P", "Ga", "Ga", "Ga", "Ga", "P", "Ga", "Ga", "Ga", "P", "Ga", "P", "P", "P", "P", "Ga", "P", "P", "Ga", "Ga", "Ga", "Ga", "Ga", "Ga", "Ga", "P", "P", "P", "P", "Ga", "P", "Ga", "P", "Ga", "P", "Ga", "P", "Ga", "P", "Ga", "P", "Ga", "P", "Ga", "P", "Ga", "P", "Ga", "P", "Ga", "P", "Ga", "P", "Ga", "P", "Ga", "P", "Ga", "P", "Ga", "P", "Ga", "P", "Ga", "P", "Ga", "P", "Ga", "P", "Ga", "P", "Ga", "P", "Ga", "P", "Ga", "P", "Ga", "P", "Ga", "P", "Ga", "P", "Ga", "P", "P", "P", "P", "P", "Ga", "Ga", "Ga", "Ga", "Ga", "Ga", "Ga", "P", "P", "P", "Ga", "P", "Ga", "Ga", "P", "P", "Ga", "P", "Ga", "K", "K", "P", "K", "K", "P", "K", "P", "K", "K", "K", "K", "K", "K"], "cartesian_positions_angstrom": [[-2.712, -5.705, -18.219], [-3.741, -10.211, -16.916], [-6.797, -4.386, -16.997], [-3.519, -2.53, -15.521], [-8.041, -8.227, -15.877], [-9.305, -5.249, -14.961], [-6.106, -10.54, -14.82], [-7.954, -2.179, -14.491], [-4.388, -7.255, -14.542], [-5.574, -4.062, -13.682], [-9.938, -9.535, -13.702], [-7.524, -5.42, -13.459], [-4.071, 0.178, -13.388], [-3.074, -4.703, -12.991], [-4.526, -10.208, -12.947], [-7.494, -6.968, -11.692], [-9.549, -8.208, -11.681], [-5.894, -2.68, -11.668], [-2.158, -2.828, -11.561], [-7.948, -1.347, -11.597], [-5.418, -8.282, -11.567], [-3.604, -6.643, -11.575], [-3.968, -1.281, -11.552], [-5.764, -4.068, -9.718], [-9.675, -9.53, -9.693], [-7.653, -5.49, -9.712], [-1.881, -4.083, -9.588], [-5.756, -9.498, -9.565], [-7.75, -0.044, -9.599], [-3.871, 0.071, -9.6], [-3.801, -5.424, -9.584], [-5.761, -2.739, -7.738], [-9.657, -8.17, -7.744], [-1.886, -2.723, -7.676], [-5.791, -8.165, -7.651], [-7.717, -6.812, -7.744], [-3.831, -1.369, -7.727], [-7.674, -1.37, -7.676], [-3.872, -6.805, -7.686], [-7.707, -5.451, -5.792], [-9.624, -9.525, -5.799], [-3.853, -5.443, -5.768], [-5.78, -9.552, -5.758], [-3.856, -0.01, -5.785], [-5.779, -4.086, -5.794], [0.018, 0.011, -5.767], [-1.924, -4.09, -5.764], [-5.781, -2.725, -3.854], [-7.708, -6.812, -3.854], [-1.927, -2.725, -3.854], [-3.854, -6.812, -3.854], [-5.781, -8.175, -3.854], [-3.854, -1.362, -3.854], [-9.634, -8.175, -3.854], [-7.708, -1.362, -3.854], [-3.854, 0.0, -1.927], [-5.781, -4.088, -1.927], [0.0, 0.0, -1.927], [-1.927, -4.088, -1.927], [-3.854, -5.45, -1.927], [-5.781, -9.538, -1.927], [-7.708, -5.45, -1.927], [-9.634, -9.538, -1.927], [-5.781, -8.175, 0.0], [-3.854, -1.362, 0.0], [-9.634, -8.175, 0.0], [-7.708, -1.362, 0.0], [-1.927, -2.725, 0.0], [-3.854, -6.812, 0.0], [-5.781, -2.725, 0.0], [-7.708, -6.812, 0.0], [-3.854, -5.45, 1.927], [-5.781, -9.538, 1.927], [-7.708, -5.45, 1.927], [-9.634, -9.538, 1.927], [-7.708, 0.0, 1.927], [-1.927, -4.088, 1.927], [-3.854, 0.0, 1.927], [-5.781, -4.088, 1.927], [-1.927, -2.725, 3.854], [-3.854, -6.812, 3.854], [-5.781, -2.725, 3.854], [-7.708, -6.812, 3.854], [-9.634, -8.175, 3.854], [-7.708, -1.362, 3.854], [-5.781, -8.175, 3.854], [-3.854, -1.362, 3.854], [-7.69, 0.037, 5.732], [-1.95, -4.106, 5.759], [-3.862, -0.002, 5.803], [-5.788, -4.124, 5.778], [-7.738, -5.472, 5.794], [-9.626, -9.511, 5.835], [-3.853, -5.475, 5.783], [-5.782, -9.536, 5.759], [-7.709, -1.385, 7.572], [-7.75, -6.823, 7.754], [-3.843, -6.789, 7.756], [-3.856, -1.351, 7.754], [-5.797, -8.132, 7.638], [-1.929, -2.737, 7.653], [-5.769, -2.715, 7.656], [-9.681, -8.252, 7.868], [-7.697, -5.418, 9.659], [-3.809, -5.377, 9.671], [-7.892, -0.252, 9.58], [-5.853, -9.582, 9.515], [-5.75, -4.011, 9.649], [-1.832, -3.981, 9.669], [-3.936, -0.042, 9.771], [-9.8, -9.671, 9.873], [-5.864, -7.779, 10.922], [-1.244, -2.039, 11.019], [-7.762, -6.77, 11.672], [-3.975, -6.713, 11.653], [-5.543, -2.514, 11.461], [-3.516, -1.295, 11.789], [-9.73, -8.125, 11.828], [-4.275, -10.227, 12.541], [-2.011, -4.631, 12.882], [-7.367, -2.457, 12.884], [-5.246, -0.661, 14.402], [-5.884, -5.084, 13.697], [-9.712, -8.491, 14.277], [-1.204, -1.402, 15.51], [-3.729, -9.218, 15.486], [-6.643, -8.293, 14.394], [-2.434, -6.4, 16.558], [-6.263, -4.276, 17.992], [-2.462, -2.241, 19.717], [-9.386, -10.291, 17.869], [-5.188, -8.759, 18.445]]}, "structure_relaxed_in_r2scan": {"lattice_angstrom": [[-7.707, 0.0, 0.0], [-3.854, -10.9, 0.0], [1.463, -1.331, 39.294]], "species": ["K", "K", "K", "K", "K", "P", "P", "K", "K", "P", "P", "Ga", "Ga", "Ga", "Ga", "P", "Ga", "Ga", "Ga", "P", "Ga", "P", "P", "P", "P", "Ga", "P", "P", "Ga", "Ga", "Ga", "Ga", "Ga", "Ga", "Ga", "P", "P", "P", "P", "Ga", "P", "Ga", "P", "Ga", "P", "Ga", "P", "Ga", "P", "Ga", "P", "Ga", "P", "Ga", "P", "Ga", "P", "Ga", "P", "Ga", "P", "Ga", "P", "Ga", "P", "Ga", "P", "Ga", "P", "Ga", "P", "Ga", "P", "Ga", "P", "Ga", "P", "Ga", "P", "Ga", "P", "Ga", "P", "Ga", "P", "Ga", "P", "Ga", "P", "Ga", "P", "Ga", "P", "Ga", "P", "P", "P", "P", "P", "Ga", "Ga", "Ga", "Ga", "Ga", "Ga", "Ga", "P", "P", "P", "Ga", "P", "Ga", "Ga", "P", "P", "Ga", "P", "Ga", "K", "K", "P", "K", "K", "P", "K", "P", "K", "K", "K", "K", "K", "K"], "cartesian_positions_angstrom": [[-2.704, -5.614, -18.251], [-3.942, -10.251, -17.119], [-6.781, -4.452, -17.014], [-3.532, -2.488, -15.595], [-8.093, -8.245, -15.911], [-9.303, -5.187, -14.919], [-6.108, -10.477, -14.733], [-7.891, -2.133, -14.566], [-4.372, -7.276, -14.617], [-5.543, -4.05, -13.681], [-9.957, -9.556, -13.694], [-7.495, -5.407, -13.464], [-4.084, 0.191, -13.353], [-3.108, -4.694, -13.024], [-4.509, -10.229, -12.92], [-7.492, -6.96, -11.69], [-9.552, -8.199, -11.701], [-5.887, -2.691, -11.679], [-2.169, -2.832, -11.583], [-7.94, -1.37, -11.597], [-5.417, -8.287, -11.566], [-3.62, -6.646, -11.595], [-3.975, -1.28, -11.532], [-5.768, -4.074, -9.719], [-9.684, -9.523, -9.697], [-7.653, -5.5, -9.719], [-1.881, -4.089, -9.597], [-5.766, -9.511, -9.561], [-7.751, -0.052, -9.61], [-3.886, 0.07, -9.597], [-3.804, -5.429, -9.598], [-5.767, -2.747, -7.744], [-9.66, -8.171, -7.748], [-1.889, -2.728, -7.69], [-5.791, -8.167, -7.657], [-7.719, -6.815, -7.741], [-3.835, -1.373, -7.721], [-7.678, -1.373, -7.677], [-3.872, -6.802, -7.688], [-7.712, -5.453, -5.797], [-9.625, -9.525, -5.798], [-3.854, -5.442, -5.771], [-5.78, -9.55, -5.758], [-3.857, -0.01, -5.788], [-5.782, -4.089, -5.793], [0.017, 0.009, -5.772], [-1.927, -4.087, -5.766], [-5.781, -2.725, -3.854], [-7.708, -6.812, -3.854], [-1.927, -2.725, -3.854], [-3.854, -6.812, -3.854], [-5.781, -8.175, -3.854], [-3.854, -1.362, -3.854], [-9.634, -8.175, -3.854], [-7.708, -1.362, -3.854], [-3.854, 0.0, -1.927], [-5.781, -4.088, -1.927], [0.0, 0.0, -1.927], [-1.927, -4.088, -1.927], [-3.854, -5.45, -1.927], [-5.781, -9.538, -1.927], [-7.708, -5.45, -1.927], [-9.634, -9.538, -1.927], [-5.781, -8.175, 0.0], [-3.854, -1.362, 0.0], [-9.634, -8.175, 0.0], [-7.708, -1.362, 0.0], [-1.927, -2.725, 0.0], [-3.854, -6.812, 0.0], [-5.781, -2.725, 0.0], [-7.708, -6.812, 0.0], [-3.854, -5.45, 1.927], [-5.781, -9.538, 1.927], [-7.708, -5.45, 1.927], [-9.634, -9.538, 1.927], [-7.708, 0.0, 1.927], [-1.927, -4.088, 1.927], [-3.854, 0.0, 1.927], [-5.781, -4.088, 1.927], [-1.927, -2.725, 3.854], [-3.854, -6.812, 3.854], [-5.781, -2.725, 3.854], [-7.708, -6.812, 3.854], [-9.634, -8.175, 3.854], [-7.708, -1.362, 3.854], [-5.781, -8.175, 3.854], [-3.854, -1.362, 3.854], [-7.689, 0.036, 5.736], [-1.946, -4.106, 5.756], [-3.859, -0.001, 5.806], [-5.786, -4.123, 5.776], [-7.737, -5.475, 5.801], [-9.623, -9.511, 5.829], [-3.851, -5.48, 5.792], [-5.781, -9.53, 5.77], [-7.703, -1.383, 7.576], [-7.751, -6.822, 7.756], [-3.836, -6.797, 7.763], [-3.845, -1.342, 7.76], [-5.799, -8.13, 7.663], [-1.926, -2.738, 7.655], [-5.756, -2.711, 7.658], [-9.676, -8.261, 7.872], [-7.683, -5.424, 9.679], [-3.795, -5.388, 9.688], [-7.906, -0.225, 9.583], [-5.864, -9.56, 9.553], [-5.736, -4.019, 9.634], [-1.827, -3.992, 9.657], [-3.942, -0.035, 9.788], [-9.802, -9.66, 9.877], [-5.86, -7.742, 10.952], [-1.244, -2.055, 11.005], [-7.758, -6.731, 11.698], [-3.958, -6.695, 11.676], [-5.519, -2.507, 11.43], [-3.491, -1.313, 11.782], [-9.71, -8.109, 11.86], [-4.287, -10.21, 12.565], [-2.011, -4.612, 12.958], [-7.356, -2.405, 12.81], [-5.218, -0.709, 14.405], [-5.854, -5.034, 13.762], [-9.654, -8.524, 14.264], [-1.171, -1.416, 15.55], [-3.682, -9.216, 15.477], [-6.62, -8.269, 14.49], [-2.461, -6.371, 16.538], [-6.218, -4.173, 18.147], [-2.473, -2.308, 19.7], [-9.324, -10.255, 17.821], [-5.164, -8.786, 18.426]]}}], "notes_on_the_results": {"notes": ["in cell 1 the two interfaces together are rich in the semiconductor's anions, as the search could choose among a face's endings and add atoms; a real contact with fewer to draw on could have another barrier", "in cell 1 none of the contact's atoms is clear of the semiconductor's, so the Fermi level is the reacted layer's, which needn't be a metal", "at hole barriers under 0.22 eV the Fermi level is inside r²SCAN's own valence band, whose holes may hold the barrier up", "in all of its cells the two crystals have mixed, so the interface isn't abrupt: the barrier there is that of the mixed layer found, and not of the contact's own crystal and face, and the interface energy includes the heat of that reaction, as far as this thin cell and short search let it go", "the search could add or remove atoms at the chemical potentials given, as if from a reservoir, and the interface energy includes what that gained; had the two crystals been their only source, with pure elements left over, the same cells would give 0.24 J/m², or less if those elements reacted in turn", "in cells 1 and 2 the thin contact has sheared, changed its structure or lost its order, as most atoms in its middle have left its crystal's sites, and the interface energy includes what that gained"]}, "run_times": ["structure search with the learned potential PET-MAD, 2 runs (58 to 132 atoms): 179 to 627 s each on 16 vCPUs (AMD EPYC, Intel Xeon).", "r²SCAN relaxation in our DFT code, 2 runs (58 to 132 atoms): 65 to 161 s each on 16 vCPUs (AMD EPYC).", "r²SCAN single point in our DFT code (58 atoms): 83 s on 16 vCPUs (AMD EPYC).", "r²SCAN single point in our DFT code (132 atoms): 224 s on 16 vCPUs (AMD EPYC)."]}